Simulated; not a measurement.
{"formula": "Cu2Al2Se3S", "space_group": "C2", "property": "point defect", "of": {"defect": "V on Cu's site"}, "method": {"name": "HSE06 supercell at one k-point, with the atoms held where r²SCAN left them after a search in PBEsol, and corrected for its size", "program": "VASP 6.6.1, with our DFT code for the band gap and the permittivities, and pydefect 0.10.1 for the correction", "known_error": "Twelve levels of V to Ni in five semiconductors, none an oxide or halide, lay 0.2 eV too near the valence band on average and up to 0.75."}, "notes": ["Charges from +4 to −4 were calculated, in a supercell of 48 atoms whose images lie 10.3 Å apart. There, at one mean-value k-point, away from Γ, VASP relaxed 47 defect structures with PBEsol, and then, with r²SCAN, the best at each charge that the defect held. A relaxation stops, often at its first step in the second functional, once it is predicted to gain under 4 meV more in the first or 8 meV in the second, and that gain is counted. One that runs out of steps may have up to 50 meV left. The size correction (after Kumagai and Oba) uses a static permittivity of 8.5 to 8.9 by axis.", "Only the nearest neighbours are listed, so longer bonds may be left out.", "The remaining notes are on the crystal's structure and ground state.", "r²SCAN puts Cu's and Ag's filled d levels too high, so such a compound's gap is typically 0.6 to 1.1 eV too narrow, and can close."], "caution": "Some of these results are doubtful; see the notes after them.", "structure": {"cell": {"a": 12.183, "b": 5.52, "c": 5.516, "beta": 116.53}, "sites": [["Cu", "4c", 0.1179, 0, 0.8519], ["Al", "4c", 0.1227, 0.4793, 0.3787], ["Se", "2a", 0, 0.7332, 0], ["Se", "4c", 0.2502, 0.7341, 0.7502], ["S", "2b", 0, 0.2471, 0.5]], "relaxed_in": "r²SCAN", "starting_structure": "a calculated one from the Open Quantum Materials Database"}, "values": {"host_band_gap_eV": 2.46, "stable_charges": [1, 0, -1], "transition_levels": [{"charges": "+1/0", "above_valence_band_eV": 1.74, "below_conduction_band_eV": 0.72}, {"charges": "0/-1", "above_valence_band_eV": 2.46, "below_conduction_band_eV": 0.0}]}, "ground_state": {"method": "r²SCAN", "program": "our DFT code", "energy_above_hull_meV_per_atom": 4, "magnetic_order": "none"}, "notes_on_the_results": {"notes": ["VASP then ran HSE06 on four of the defect's structures and on the perfect cell, with the atoms held. Those are the states that were stable in r²SCAN or might become so, and the hybrid hasn't tested any other charge. The valence-band top is the perfect cell's highest level, moved by r²SCAN's step from its k-point to the true top, and the gap of 2.5 eV is HSE06's by our DFT code.", "As the Fermi level rises through the gap, the defect's charge goes from +1 to 0, then −1. (+1/0) lies 1.74 eV above the valence-band top and 0.72 eV below the conduction-band bottom. (0/−1) lies 2.46 eV above the valence-band top and 0.00 eV below the conduction-band bottom.", "Counting from the valence-band top, the study from r²SCAN's energies, in the same gap, has (+2/+1) at 0.29 eV; (+1/0) at 1.76 eV.", "At a charge of +1, with three unpaired electrons and 95% of the atoms' spin on one V, it has 1 S at 2.40 Å and 3 Se at 2.52 to 2.57 Å, where Cu had 1 S at 2.28 Å and 3 Se at 2.43 Å. At a charge of 0, with four unpaired electrons and 93% of the atoms' spin on one V, it has 1 S at 2.37 Å and 3 Se at 2.56 to 2.70 Å, where Cu had 1 S at 2.28 Å and 3 Se at 2.43 Å, and lies 0.4 Å off the site. At a charge of −1, with three unpaired electrons and 94% of the atoms' spin on one V, it has 1 S at 2.38 Å, 3 Se at 2.57 to 2.72 Å and 1 Al at 2.64 Å, where Cu had 1 S at 2.28 Å and 3 Se at 2.43 Å, and lies 0.4 Å off the site, and one Al atom has moved 0.9 Å towards the defect's site.", "At a charge of −4 at least one starting structure didn't settle, or rearranged the whole cell, and is left out. Where V has a partly filled d or f shell, its levels are less sure, since its structures and spins are r²SCAN's, and a hybrid too can misplace such a shell.", "The level (0/−1) lies so near the conduction-band bottom that the charge −1 may not be stable. HSE06 often makes so wide a gap too narrow, by a few tenths of an eV or, in the widest, by over 2 eV, so levels may lie further from one edge or both than is given, and one just inside the true gap may be missed."]}, "run_times": {"this_property": ["Our DFT code, r²SCAN single point (8 atoms, 60 k-points): 9 s on 4 vCPUs (Intel Xeon).", "Our DFT code, HSE06 single point with band energies (8 atoms, 60 k-points, bands at 2 k-points): 64 s on 16 vCPUs (AMD EPYC).", "Our DFT code, r²SCAN single point with band energies (8 atoms, 135 k-points, bands at 4 k-points): 18 s on 4 vCPUs (Intel Xeon 6975P-C).", "Our DFT code, r²SCAN DFPT Γ-point phonons, permittivity and Born charges with their ground state (8 atoms, 96 k-points, further k-points of its own for the field's response): 1.9 min on 4 vCPUs (AMD EPYC 9R45).", "pydefect, finite-size charge corrections, 52 runs: 2 to 3 s each on 4 vCPUs, summing to 1.9 min.", "Its runs, timed or not, include those on the perfect crystal, and the semilocal search for the defect's structures."]}}